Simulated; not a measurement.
{"property": "hyperfine couplings of a paramagnetic defect, as ESR and ENDOR would see them", "host": "wurtzite ZnO", "formula": "ZnO", "defect": "Pb on a site of Zn", "symbol": "Pb_Zn", "charge": 1, "spin_S": "1/2", "method": "Every coupling is calculated by DFT, and not measured, in the plane-wave PAW program VASP 6.6.1 (a patched build), with the tensors as in Szász, Hornos, Marsman and Gali (Phys. Rev. B 88, 075202). Each is under its method's name: the screened hybrid HSE06; DD-PBE0, an unscreened hybrid with a share of 1/ε∞ = 0.229 of exact exchange (with ε∞ from r²SCAN in our DFT code); the meta-GGA r²SCAN; or the GGA PBEsol. With less exact exchange a trapped carrier tends to spread further. The cell has 140 sites, on r²SCAN's lattice from our DFT code, with one mean-value k-point, a cutoff of 400 eV and the PAW files O, Pb_d and Zn_GW. The starting structure and the spin came from an earlier search over sites, shapes and spins, in r²SCAN and HSE06 in our DFT code. HSE06 relaxed it at that spin, aiming at forces under 0.05 eV/Å. Each method was then made self-consistent at that one structure and spin, from HSE06's orbitals. To show the one k-point's error, which is probably smaller in the hybrids, PBEsol was also run on a 2×2×2 Monkhorst–Pack mesh. The contact term includes VASP's perturbative term for the core's polarisation at O, which VASP finds with a GGA's potential in every method. It leaves out the frozen core's polarisation at Pb and Zn. The calculation is scalar-relativistic, with no spin–orbit coupling, and so has no g shift and no orbital term. It has no vibrations either. Nuclear spins, moments and abundances are from EasySpin's table, after Stone (IAEA INDC(NDS)-0658 and 0650). For Zn the quadrupole moment is from Stone's later table (INDC(NDS)-0833).", "lab_check": "For nuclei other than transition-metal guests' own, the method passed its check against 73 measured couplings of 45 centres: HSE06's median error in a coupling's size was 7%, with 65 within 30%. DD-PBE0's was 7%, r²SCAN's 10% and PBEsol's 19%. HSE06's median error in 16 measured quadrupole couplings' sizes was 8%, and 58 of 71 centres had the point group of their source's model. Signs weren't checked, and many of the measured values were read from abstracts or from others' tables. Another 8 measured centres have no finished calculation.", "known_error": "In tests in HSE06 on a few centres, the largest coupling of the atom with the most spin changed by up to 7% in a cell twice as large (5 centres, in SiC, AlN, Si₃N₄ and HfO₂), by up to 3% with a higher cutoff and finer grids (9 centres), and by under 1% when relaxed further (10). In the first two of those tests, weaker couplings changed by up to 11% and 6%. All of those were at the Γ point. For five more centres in smaller cells of InGaZnO₄, In₂O₃ and ZnO, three of them at a mean-value point, the higher cutoff and finer grids changed none by over 4%. In narrower gaps the spin reaches further, and the errors are larger: for Se⁺ in Si, in PBEsol, 512 sites on a mesh changed the nearest Si's coupling by about 20%, and a weaker one by over a factor of two. Each PAW file was tested on a few small radicals or free ions, against all-electron X2C in PySCF in the same functional, with the coupling's operator by our own code. Each isotope below has VASP's error in a for the worst test with s-like spin, and for the worst with pure p or d spin, whose a comes from polarisation alone, where there was such a test. Those errors are percentages of the all-electron HSE06 value, and a positive one lies on the side away from zero. With p or d spin, much of r²SCAN's and PBEsol's difference from HSE06 in a is this error in the core's treatment, so b and the atoms' spins compare the functionals more fairly. The field gradients weren't tested in that way. Quadrupole couplings of B, Zn, Ga, Ge and In may be somewhat off. Searching 47 defects again, with three times the random moves, found a state that was over 0.1 eV lower at 5 of their 154 stable charges (3%), all in oxides.", "definitions": "Couplings are for H = S·A·I, with the state's whole spin S, and include the sign of the isotope's magnetic moment. The isotropic part a is the contact term. The axial part b is half of the dipolar principal value of largest size, so an axial tensor has a + 2b along its axis and a − b across it. At g = 2, 28.0 MHz splits a line by 1 mT. Vzz is the electric field gradient's principal value of largest size, and η is |Vxx − Vyy|/|Vzz|. In the methods other than HSE06, b and Vzz are from the principal values whose axes lie nearest to HSE06's. An atom's spin is the net spin, in electrons, of all the space that is nearer to it than to any other atom, so a vacancy's is shared among its neighbours. The parts by angular momentum are those within its PAW sphere, which misses much of a diffuse orbital and can take in some of a neighbour's. Places are in Å from the defect's middle. They and the axes are in the Cartesian frame of the primitive cell below. A small v is a vacancy.", "structure_in_HSE06": {"in_words": "One Pb lies on a 4-fold site of Zn, with 4 O at 2.17 to 2.19 Å.", "atoms_as_element_x_y_z_spin": ["Pb 0.00 0.00 0.00 0.22", "O 1.78 1.04 -0.69 0.16", "O -1.78 1.04 -0.69 0.16", "O 0.00 -2.06 -0.69 0.16", "O 0.00 0.00 2.19 0.16"]}, "spin_on_all_atoms_by_element": {"HSE06": {"O": 0.76, "Pb": 0.22, "Zn": 0.02}, "DD-PBE0": {"O": 0.76, "Pb": 0.22, "Zn": 0.03}, "r²SCAN": {"O": 0.76, "Pb": 0.2, "Zn": 0.04}, "PBEsol": {"O": 0.75, "Pb": 0.18, "Zn": 0.06}, "PBEsol on the mesh": {"O": 0.75, "Pb": 0.18, "Zn": 0.07}}, "isotopes": {"²⁰⁷Pb": {"I": "1/2", "γ/2π_MHz/T": 9.034, "natural_abundance_percent": 22.1, "tests_on_radicals": {"with s-like spin": {"all_electron_a_in_HSE06_MHz": 6962, "VASP's_error_percent": {"HSE06": 10, "r²SCAN": 14, "PBEsol": 14}}, "with pure p spin": {"all_electron_a_in_HSE06_MHz": 895, "VASP's_error_percent": {"HSE06": 6, "r²SCAN": 21, "PBEsol": 16}}, "VASP's_error_in_b_in_HSE06_percent": 4}}, "¹⁷O": {"I": "5/2", "γ/2π_MHz/T": -5.774, "Q_barn": -0.0256, "natural_abundance_percent": 0.038, "tests_on_radicals": {"with s-like spin": {"all_electron_a_in_HSE06_MHz": -275, "VASP's_error_percent": {"HSE06": 3, "r²SCAN": 15, "PBEsol": 6}}, "with pure p spin": {"all_electron_a_in_HSE06_MHz": -58.8, "VASP's_error_percent": {"HSE06": 5, "r²SCAN": 69, "PBEsol": 19}}, "VASP's_error_in_b_in_HSE06_percent": 2}}, "⁶⁷Zn": {"I": "5/2", "γ/2π_MHz/T": 2.669, "Q_barn": 0.122, "natural_abundance_percent": 4.1, "tests_on_radicals": {"with s-like spin": {"all_electron_a_in_HSE06_MHz": 577, "VASP's_error_percent": {"HSE06": -2, "r²SCAN": -1, "PBEsol": 0}}, "VASP's_error_in_b_in_HSE06_percent": 3}}}, "about_the_shells": "No symmetry was imposed on the runs. The approximate point group has those of the crystal's operations that keep the nearby atoms within 0.07 Å (0.2 Å in a flexible network, if its bonds match), and the main spins and their couplings within 15%, in HSE06 or on a mesh if one was run. Spins and tensors are averaged over it, since the supercell and its k-point often have less symmetry than the defect. Where they split like nuclei by more than that, the group found is too low. A shell is the nuclei of one element that lie about as far from the defect's middle and whose principal values match within about 5% of the largest, by symmetry or by chance. Its values are their mean, and its place, neighbours and axis are those of one of them. Only the defect's own atoms, those with the most spin and the most strongly coupled are given, and none that lies nearly as close to the defect's image in the next cell. The values are for one frozen structure, whose spin can be gathered on fewer atoms than ESR finds. A real centre that hops or tunnels between like distortions shows their average, and one on another of the host's sites may differ.", "approximate_point_group": "C3v", "shells": [{"nucleus": "²⁰⁷Pb", "count": 1, "role": "the defect's own and the one with the most spin in HSE06", "place_Å": "0.00 0.00 0.00", "neighbours": "4 O at 2.17 to 2.19 Å", "spin_on_each_atom": {"HSE06": 0.22, "DD-PBE0": 0.218, "r²SCAN": 0.201, "PBEsol": 0.182, "PBEsol on the mesh": 0.181}, "spin_in_its_sphere_in_HSE06": {"s": 0.216, "p": -0.044, "d": -0.001}, "isotropic_a_MHz": {"HSE06": 26655, "DD-PBE0": 26230, "r²SCAN": 24170, "PBEsol": 20122, "PBEsol on the mesh": 20013}, "axial_b_MHz": {"HSE06": 2.73, "DD-PBE0": 2.56, "r²SCAN": 1.49, "PBEsol": 0.96, "PBEsol on the mesh": 0.95}, "principal_values_in_HSE06_MHz": [26660, 26652, 26652]}, {"nucleus": "¹⁷O", "count": 4, "place_Å": "0.00 0.00 2.19", "from_the_nearest_atom_with_the_most_spin_Å": 2.19, "neighbours": "3 Zn at 2.00 to 2.01 Å and 1 Pb at 2.19 Å", "spin_on_each_atom": {"HSE06": 0.164, "DD-PBE0": 0.163, "r²SCAN": 0.154, "PBEsol": 0.142, "PBEsol on the mesh": 0.141}, "spin_in_its_sphere_in_HSE06": {"s": 0.011, "p": 0.14}, "isotropic_a_MHz": {"HSE06": -87.0, "DD-PBE0": -85.5, "r²SCAN": -80.6, "PBEsol": -60.0, "PBEsol on the mesh": -60.1}, "core's_part_of_a_in_HSE06_MHz": 22.5, "axial_b_MHz": {"HSE06": -27.7, "DD-PBE0": -27.5, "r²SCAN": -25.5, "PBEsol": -22.5, "PBEsol on the mesh": -22.3}, "principal_values_in_HSE06_MHz": [-142, -59.4, -59.2], "axis_of_b_in_HSE06": "0.00 0.00 1.00", "quadrupole_coupling_eQVzz/h_MHz": {"HSE06": -2.06, "DD-PBE0": -2.03, "r²SCAN": -1.9, "PBEsol": -1.74, "PBEsol on the mesh": -1.77}, "η_in_HSE06": 0.09}, {"nucleus": "¹⁷O", "count": 1, "place_Å": "0.00 0.01 -3.16", "from_the_nearest_atom_with_the_most_spin_Å": 3.16, "neighbours": "4 Zn at 1.98 to 2.02 Å", "spin_on_each_atom": {"HSE06": 0.01, "DD-PBE0": 0.01, "r²SCAN": 0.012, "PBEsol": 0.013, "PBEsol on the mesh": 0.013}, "spin_in_its_sphere_in_HSE06": {"p": 0.007}, "isotropic_a_MHz": {"HSE06": -3.29, "DD-PBE0": -3.21, "r²SCAN": -3.2, "PBEsol": -2.15, "PBEsol on the mesh": -2.3}, "core's_part_of_a_in_HSE06_MHz": 1.2, "axial_b_MHz": {"HSE06": -1.75, "DD-PBE0": -1.8, "r²SCAN": -2.1, "PBEsol": -2.21, "PBEsol on the mesh": -2.21}, "principal_values_in_HSE06_MHz": [-6.8, -1.54, -1.54], "axis_of_b_in_HSE06": "0.00 0.00 1.00", "quadrupole_coupling_eQVzz/h_MHz": {"HSE06": 0.39, "DD-PBE0": 0.39, "r²SCAN": 0.4, "PBEsol": 0.41, "PBEsol on the mesh": 0.4}, "η_in_HSE06": 0.0}, {"nucleus": "⁶⁷Zn", "count": 3, "place_Å": "1.67 0.97 -2.70", "from_the_nearest_atom_with_the_most_spin_Å": 3.31, "neighbours": "4 O at 1.95 to 2.01 Å", "spin_on_each_atom": {"HSE06": 0.001, "DD-PBE0": 0.001, "r²SCAN": 0.002, "PBEsol": 0.003, "PBEsol on the mesh": 0.003}, "spin_in_its_sphere_in_HSE06": {"s": -0.001, "d": 0.001}, "isotropic_a_MHz": {"HSE06": -2.66, "DD-PBE0": -2.62, "r²SCAN": -3.41, "PBEsol": -2.63, "PBEsol on the mesh": -2.6}, "axial_b_MHz": {"HSE06": 0.32, "DD-PBE0": 0.33, "r²SCAN": 0.44, "PBEsol": 0.49, "PBEsol on the mesh": 0.49}, "principal_values_in_HSE06_MHz": [-2.99, -2.97, -2.02], "axis_of_b_in_HSE06": "0.39 0.23 0.89", "quadrupole_coupling_eQVzz/h_MHz": {"HSE06": 10.2, "DD-PBE0": 10.2, "r²SCAN": 9.95, "PBEsol": 9.85, "PBEsol on the mesh": 9.9}, "η_in_HSE06": 0.68}, {"nucleus": "⁶⁷Zn", "count": 3, "place_Å": "0.00 -1.94 2.70", "from_the_nearest_atom_with_the_most_spin_Å": 3.32, "neighbours": "4 O at 1.95 to 2.00 Å", "spin_on_each_atom": {"HSE06": 0.001, "DD-PBE0": 0.001, "r²SCAN": 0.001, "PBEsol": 0.002, "PBEsol on the mesh": 0.002}, "isotropic_a_MHz": {"HSE06": -2.1, "DD-PBE0": -2.07, "r²SCAN": -2.75, "PBEsol": -2.12, "PBEsol on the mesh": -2.02}, "axial_b_MHz": {"HSE06": 0.23, "DD-PBE0": 0.23, "r²SCAN": 0.28, "PBEsol": 0.31, "PBEsol on the mesh": 0.31}, "principal_values_in_HSE06_MHz": [-2.39, -2.28, -1.64], "axis_of_b_in_HSE06": "0.00 1.00 0.04", "quadrupole_coupling_eQVzz/h_MHz": {"HSE06": 8.37, "DD-PBE0": 8.37, "r²SCAN": 8.11, "PBEsol": 8.03, "PBEsol on the mesh": 8.05}, "η_in_HSE06": 0.32}, {"nucleus": "⁶⁷Zn", "count": 6, "place_Å": "1.68 -2.89 0.02", "from_the_nearest_atom_with_the_most_spin_Å": 3.34, "neighbours": "4 O at 1.94 to 2.00 Å", "spin_on_each_atom": {"HSE06": 0.002, "DD-PBE0": 0.002, "r²SCAN": 0.002, "PBEsol": 0.003, "PBEsol on the mesh": 0.003}, "isotropic_a_MHz": {"HSE06": -1.46, "DD-PBE0": -1.41, "r²SCAN": -2.29, "PBEsol": -1.6, "PBEsol on the mesh": -1.39}, "axial_b_MHz": {"HSE06": 0.23, "DD-PBE0": 0.24, "r²SCAN": 0.27, "PBEsol": 0.3, "PBEsol on the mesh": 0.3}, "principal_values_in_HSE06_MHz": [-1.72, -1.66, -1.0], "axis_of_b_in_HSE06": "0.87 -0.20 0.45", "quadrupole_coupling_eQVzz/h_MHz": {"HSE06": 7.76, "DD-PBE0": 7.76, "r²SCAN": 7.51, "PBEsol": 7.44, "PBEsol on the mesh": 7.46}, "η_in_HSE06": 0.68}, {"nucleus": "⁶⁷Zn", "count": 1, "place_Å": "0.00 0.01 -5.19", "from_the_nearest_atom_with_the_most_spin_Å": 5.19, "neighbours": "4 O at 1.96 to 2.02 Å", "spin_on_each_atom": {"HSE06": 0.001, "DD-PBE0": 0.001, "r²SCAN": 0.002, "PBEsol": 0.002, "PBEsol on the mesh": 0.002}, "isotropic_a_MHz": {"HSE06": 0.96, "DD-PBE0": 1.01, "r²SCAN": 0.86, "PBEsol": 1.12, "PBEsol on the mesh": 1.17}, "axial_b_MHz": {"HSE06": 0.16, "DD-PBE0": 0.17, "r²SCAN": 0.23, "PBEsol": 0.29, "PBEsol on the mesh": 0.29}, "principal_values_in_HSE06_MHz": [1.27, 0.8, 0.8], "axis_of_b_in_HSE06": "0.00 0.00 1.00", "quadrupole_coupling_eQVzz/h_MHz": {"HSE06": 6.42, "DD-PBE0": 6.42, "r²SCAN": 6.28, "PBEsol": 6.27, "PBEsol on the mesh": 6.31}, "η_in_HSE06": 0.0}, {"nucleus": "⁶⁷Zn", "count": 1, "place_Å": "0.00 0.00 5.24", "from_the_nearest_atom_with_the_most_spin_Å": 5.24, "neighbours": "4 O at 1.97 to 1.98 Å", "spin_on_each_atom": {"HSE06": 0.001, "DD-PBE0": 0.001, "r²SCAN": 0.001, "PBEsol": 0.001, "PBEsol on the mesh": 0.001}, "isotropic_a_MHz": {"HSE06": -0.82, "DD-PBE0": -0.82, "r²SCAN": -0.92, "PBEsol": -0.63, "PBEsol on the mesh": -0.58}, "axial_b_MHz": {"HSE06": 0.07, "DD-PBE0": 0.07, "r²SCAN": 0.07, "PBEsol": 0.06, "PBEsol on the mesh": 0.06}, "principal_values_in_HSE06_MHz": [-0.89, -0.89, -0.68], "axis_of_b_in_HSE06": "0.00 0.00 1.00", "quadrupole_coupling_eQVzz/h_MHz": {"HSE06": 1.55, "DD-PBE0": 1.55, "r²SCAN": 1.53, "PBEsol": 1.49, "PBEsol on the mesh": 1.51}, "η_in_HSE06": 0.0}], "agreement_between_methods": {"about": "Each is against HSE06. The overlap is 1 − Σ|s − s′|/Σ(|s| + |s′|) over all atoms, and is 1 where their spins are the same. The counts and the mean are over the shells above that have a principal value of 5 MHz or more in HSE06, and the mean is of the changes' sizes, in the principal value whose axis lies nearest to that of HSE06's largest. DD-PBE0 has nearly HSE06's share of exact exchange in this host, so their agreement is little test.", "DD-PBE0": {"overlap_of_the_atoms'_spins": 0.99, "shells_with_the_same_sign_of_a": "3 of 3", "same_strongest_shell": true, "mean_change_in_the_largest_principal_value_percent": 1}, "r²SCAN": {"overlap_of_the_atoms'_spins": 0.94, "shells_with_the_same_sign_of_a": "3 of 3", "same_strongest_shell": true, "mean_change_in_the_largest_principal_value_percent": 9}, "PBEsol": {"overlap_of_the_atoms'_spins": 0.88, "shells_with_the_same_sign_of_a": "3 of 3", "same_strongest_shell": true, "mean_change_in_the_largest_principal_value_percent": 18}}, "host_crystal": {"space_group": "P6_3mc", "primitive_cell_Å": ["3.2354 0.0000 0.0000", "-1.6177 2.8020 0.0000", "0.0000 0.0000 5.2115"], "supercell_matrix": [[2, 4, -1], [1, -3, -1], [-4, -3, -1]], "nearest_image_Å": 12.4}, "run_times": ["a rough start in PBEsol or PBEsol+U, an HSE06 relaxation, and the couplings in HSE06 and then in the three other methods, and in PBEsol on a mesh, in VASP (140 atoms): 7,396 s on 32 vCPUs (AMD EPYC)."]}